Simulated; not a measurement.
{"formula": "Mn2BrCl3", "space_group": "C2/m", "property": "one free layer's structure and bands, and the energy to peel it off the crystal", "method": {"name": "r²SCAN+U+rVV10 (U = 1.7 eV on Mn), with HSE06 for the gap that is marked so", "program": "dft", "known_error": "Layers with moments or a Hubbard U are all but untested against measurement, and in our tests of r²SCAN+rVV10 on others its exfoliation energies lay within the wide scatter of measurements for three crystals and 35% under the one measurement for a fourth, the gaps of 11 monolayers were on average a fifth narrower than tunnelling spectra give on a substrate (which itself narrows them), and the ionisation energies of three dichalcogenides were within 0.15 eV of the usual values on a substrate, so that with the narrow gaps their affinities came out 0.4 to 0.6 eV too large, while wide-gap BN's ionisation energy was 1.5 eV too small. Those tests were all without HSE06."}, "notes": ["X lies along the layer's a, and Y along its b.", "The layer's gap and levels depend on the Hubbard U, and on the program: in our tests on three such layers, two programs' gaps differed by 0.03 to 0.5 eV.", "The layer's values leave out spin–orbit coupling.", "The free layer keeps the order of spins that it has within the crystal, though the crystal as a whole is antiferromagnetic, and no other was tried.", "The shortest contact between the crystal's layers is Br–Br.", "The layer was relaxed with about 14 Å of vacuum between its images, keeping its symmetry, and wasn't tested for distortions or unstable vibrations. Its cell is converged to about 0.3% by its stress, with any steps made between relaxations in fixed cells.", "The space group and the ground state are the bulk crystal's, as are the sizes of the errors in the later notes, though their warnings about the method hold for the layer too.", "The remaining notes are on the crystal's structure and ground state.", "In our tests on five chlorides and bromides, the gap in r²SCAN with a U was up to 1.5 eV too narrow.", "r²SCAN+U+rVV10 can choose the wrong magnetic order, or give one to a crystal that really has none."], "caution": "Some of these results are doubtful; see the notes after them.", "values": {"exfoliation_energy_meV_per_Å2": 11.7, "exfoliation_energy_meV_per_atom": 47, "layer_band_gap_eV": 3.64, "layer_gap_is_direct": false, "layer_least_direct_gap_within_one_spin_eV": 4.55, "layer_valence_top_at": "Γ", "layer_conduction_bottom_at": "X", "layer_band_gap_hse06_eV": 4.31, "layer_ionisation_energy_eV": 7.01, "layer_electron_affinity_eV": 3.36, "layer_magnetic_order": "ferromagnetic", "layer_net_moment_μB_per_formula_unit": 10.0, "layer_thickness_between_outermost_nuclei_Å": 3.33, "layer_strain_when_freed_percent": {"least": -0.2, "greatest": -0.1}, "layer_spacing_in_the_crystal_Å": 5.97, "shortest_contact_between_layers_Å": 3.7}, "structure": {"free_layer": {"layer_group_in_its_standard_setting": "p2_1/m11", "cell": {"a": 3.736, "b": 12.893, "gamma": 90.0}, "columns": ["element", "x", "y", "height_Å", "moment_within_its_sphere_μB"], "atoms": [["Mn", 0.75, 0.1239, -0.075, 4.5], ["Mn", 0.25, 0.3758, -0.07, 4.5], ["Mn", 0.75, 0.6242, 0.07, 4.5], ["Mn", 0.25, 0.8761, 0.075, 4.5], ["Br", 0.75, 0.2919, -1.665, 0.07], ["Br", 0.25, 0.7081, 1.665, 0.07], ["Cl", 0.25, 0.0364, -1.407, 0.08], ["Cl", 0.25, 0.5473, -1.347, 0.08], ["Cl", 0.75, 0.7912, -1.283, 0.08], ["Cl", 0.25, 0.2088, 1.283, 0.08], ["Cl", 0.75, 0.4527, 1.347, 0.08], ["Cl", 0.75, 0.9636, 1.407, 0.08]], "relaxed_in": "r²SCAN+U+rVV10 (U = 1.7 eV on Mn)"}, "bulk_crystal": {"cell": {"a": 15.952, "b": 3.74, "c": 12.92, "beta": 131.52}, "sites": [["Mn", "4i", 0.2519, 0, 0.1257], ["Mn", "4i", 0.2455, 0, 0.6202], ["Br", "4i", 0.1223, 0, 0.1881], ["Cl", "4i", 0.1329, 0, 0.696], ["Cl", "4i", 0.3669, 0, 0.5535], ["Cl", "4i", 0.3646, 0, 0.0532]], "relaxed_in": "r²SCAN+U+rVV10 (U = 1.7 eV on Mn)", "starting_structure": "a calculated one from the Alexandria database"}}, "ground_state": {"method": "r²SCAN+U+rVV10", "program": "dft", "energy_above_hull_meV_per_atom": 4, "magnetic_order": "antiferromagnetic"}, "notes_on_the_results": {"notes": ["The edges of the layer's gap belong to opposite spins.", "Where the edges lie is less sure than the gap, since other valleys may come close.", "In HSE06, by the DFT code, at the same positions and without spin–orbit coupling, the layer's gap is 4.31 eV. The crystal's gap in HSE06 is 4.28 eV."]}, "run_times": {"this_property": ["r²SCAN+U+rVV10 single point, 7 runs (24 atoms, 36 k-points, spin-polarised): 8 to 29 s each on 16 vCPUs, summing to 2.5 min.", "r²SCAN+U+rVV10 single point, 2 runs (12 atoms, 12 k-points, spin-polarised, cell with vacuum): 29 to 38 s each on 4 vCPUs (Intel Xeon).", "r²SCAN+U+rVV10 relaxation in a fixed cell, 4 runs (12 atoms, 12 k-points, spin-polarised, cell with vacuum): from 11 s (5 steps) to 24 s (4 steps) on 16 vCPUs, summing to 64 s.", "r²SCAN+U+rVV10 single point with band energies, 2 runs (12 atoms, 12 k-points, spin-polarised, cell with vacuum): 20 s (bands at 37 k-points) and 24 s (bands at 18 k-points) on 16 vCPUs.", "HSE06 single point with band energies (12 atoms, 10 k-points, bands at 4 k-points, spin-polarised, cell with vacuum): 46 s on 32 vCPUs (Intel Xeon).", "HSE06 single point with band energies (24 atoms, 15 k-points, bands at 6 k-points, spin-polarised): 43 s on 16 vCPUs (AMD EPYC).", "Together these used 1.8 vCPU-hours."]}}